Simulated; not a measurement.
{"film": "amorphous Ga₂O₃", "guest": "Au", "method": "Plane-wave PAW DFT in our DFT code, at Γ, in fixed periodic cells with one added atom of the guest. Many starts were proposed by a learned potential, and r²SCAN found every structure here, with a cutoff of 330 eV, coarse grids and a held total spin. Energies are single points at those structures, with a free spin and the program's search for lower electronic states, in r²SCAN, r²SCAN+rVV10 and PBEsol at 570 eV, and in HSE06 and DD-PBE0 at 510 eV. (The cutoffs are smooth, and the program's warnings quote their upper ends, 10% higher.) Another method may prefer another site, spin or path than r²SCAN's. DD-PBE0 is PBE0 with 1/ε∞ of exact exchange, here 0.29. A full shell with a wide gap was tested for a magnetic state only in r²SCAN. There is no spin–orbit coupling, and no thermal or zero-point term. A cell's highest filled and lowest empty Kohn–Sham levels are given where they lie at the guest, shifted for its images, which can put them outside the gap.", "cells": "The film is modelled by 6 periodic cells, with no surface, which were chosen from 8 for a low energy and a wide gap. First the learned potential PET-MAD-S 1.6 quenched them from the melt at a median rate of about 50 K/ps, with springs to keep hot anions from pairing. r²SCAN, in an earlier build of our DFT code, then aged each by keeping whichever of over 100 local disturbances lowered it, and r²SCAN+rVV10 relaxed it to zero stress. This record uses 2 of them.", "check_against_measurements": "We found no measured energy of solution or charge level to check these against. Ten ions' bonds in silica, two silicate glasses and As₂Se₃ were a mean of 3.7% from those in X-ray absorption, and mostly too long, which missed our mark of 3%. The measured ions have compensating charges nearby, which these lack, and six are in a glass of another composition.", "known_errors": "Cells scatter by a median 0.14 eV, and in 10 trials another seed's first search moved the stablest energy by a mean of 0.15 eV (each about 6% of a typical one), and at worst by 0.65 eV. In cells four times as large, 9 energies at charge +1 moved by a mean of 0.02 eV (about 1%), 16 at +2 by 0.10 eV (2%), and 10 at higher charges by 0.25 eV (5%), and at worst by 0.53 eV. About a tenth of charged sites have a potential that is centred away from the guest, and can be further off. VASP's r²SCAN, at the same structures, differed from 21 energies of solution by a mean of 0.04 eV (1.5%). A search twice as hard found a site over 0.1 eV lower for 16 of 81 charges, and ended that much higher for 3. Real films have rarer and deeper sites, and other defects, than a few small cells do, and their density may differ.", "film_alone": {"atoms_in_a_cell": {"Ga": 42, "O": 63}, "density_g_per_cm3": 5.33, "r²SCAN_permittivity_at_Γ_as_a_median_of_three_cells": {"static": 11.27, "optical": 3.47}, "gap_at_Γ_eV": {"r²SCAN": 2.6, "r²SCAN+rVV10": 2.55, "PBEsol": 1.95, "HSE06": 3.78, "DD-PBE0": 4.93}}, "definitions": "An energy of solution is that of moving one atom from its own crystal (fcc Au, relaxed in each semilocal method on a dense mesh), or from the vacuum, to the lowest site found in a cell. Any electrons go to or from the middle of that method's gap. A real contact sets another Fermi level, and each eV higher adds the charge × 1 eV, so a negative energy needn't mean that the metal dissolves. A charge is the whole cell's, and needn't be the guest's oxidation state. Its images are corrected by Kumagai and Oba's scheme. Charges from −1 to +3 were tried. A learned potential relaxed over 100 starts in a cell, in its voids and its bonds, and at each charge r²SCAN relaxed the lowest few and some others. In cell 1 r²SCAN also started from low sites found there for Mn and Ir. In cell 2 r²SCAN also started from low sites found there for Rh, Ru and Ir. The guest replaces no atom, so a slow reaction with the film could end lower. A charge has values only if r²SCAN leaves no loose electron, hole or spin in the film in at least half of the cells, though the film's own bonds may take up or give a pair of electrons. A level under 0 or over the gap lies in a band. Two of the film's atoms count as bonded up to 0.33 Å over their covalent radii's sum, unless both are Si, Ge, B or P and they share two or more N, O or C neighbours. A bond is listed as broken or made only if their distance also changes by over 0.5 Å, and a metal's contacts with metals, Si or Ge aren't listed.", "stablest_charge_at_mid-gap": {"r²SCAN": "+1", "r²SCAN+rVV10": "+1", "PBEsol": "+1", "HSE06": "+1", "DD-PBE0": "+1"}, "its_mean_energy_of_solution_eV": {"from_its_crystal": {"r²SCAN": 0.38, "r²SCAN+rVV10": 0.23, "PBEsol": 0.38}, "from_the_free_atom": {"r²SCAN": -3.04, "r²SCAN+rVV10": -3.59, "PBEsol": -3.35, "HSE06": -2.54, "DD-PBE0": -2.64}}, "references'_moments_μB": {"the_free_atom": 1.0}, "mean_charge_levels_over_the_valence_edge_eV": {"r²SCAN": {"+3/+1": 0.75, "+1/−1": 2.51}, "r²SCAN+rVV10": {"+3/+1": 0.75, "+1/−1": 2.5}, "PBEsol": {"+3/+1": 0.59, "+1/−1": 2.2}, "HSE06": {"+3/+1": 1.59, "+1/−1": 3.47}, "DD-PBE0": {"+3/+1": 2.22, "+1/−1": 4.17}}, "methods_agree_on": {"the_stablest_charge": true, "the_sign_from_its_crystal": true, "the_sign_from_the_free_atom": true}, "by_charge": {"−1": {"mean_from_its_crystal_eV": {"r²SCAN": 2.81, "r²SCAN+rVV10": 2.68, "PBEsol": 2.82}, "mean_from_the_free_atom_eV": {"r²SCAN": -0.62, "r²SCAN+rVV10": -1.14, "PBEsol": -0.91, "HSE06": 0.63, "DD-PBE0": 0.76}, "r²SCAN_lowest_sites": {"cell 1": {"from_its_crystal_eV": 2.77, "charge_correction_in_that_eV": 0.15, "film's_bonds_changed": {"broken": {"Ga–O": 1}}, "neighbours_Å": "Ga 2.38, O 2.40, Ga 2.75, Ga 2.79", "guest's_Bader_charge_e": -0.29, "cell's_moment_μB": 0, "atoms_within_3.6_Å_of_the_guest_xyz": "Ga 1.85 -1.12 -0.99; O -1.90 0.81 1.22; Ga -0.11 1.81 2.06; Ga -2.72 0.38 -0.47; O -2.10 -0.85 -1.63; O 1.57 2.22 1.22; O -0.25 0.11 2.98; O 2.55 -0.40 1.95; O 1.77 2.11 -1.87; O 1.13 -1.74 -2.62; O 2.14 -2.57 0.10; O -2.54 -1.98 1.04; Ga 1.18 -0.96 3.02; Ga -2.38 -2.42 -0.78; Ga -2.09 -0.44 2.77"}, "cell 2": {"from_its_crystal_eV": 2.85, "charge_correction_in_that_eV": 0.15, "film's_bonds_changed": "none", "neighbours_Å": "O 2.46, Ga 2.52, Ga 2.67, Ga 2.99", "guest's_Bader_charge_e": -0.3, "cell's_moment_μB": 0, "atoms_within_3.6_Å_of_the_guest_xyz": "O 2.27 0.62 0.72; Ga -1.69 -0.28 -1.85; Ga -1.45 -2.20 0.40; O 0.36 -2.86 0.45; O -1.37 1.62 2.04; O -0.11 0.68 -2.88; Ga -0.58 2.21 -1.93; O 0.15 3.04 -0.50; O 2.22 -1.42 -1.64; O -1.93 -1.41 1.99; O -2.63 -1.68 -0.94; O -2.33 1.53 -1.70; Ga 0.99 -0.73 -3.04; Ga 1.07 -2.90 -1.23; O -0.09 -2.20 -2.51; O 0.87 -1.61 2.81; Ga -0.82 3.12 1.04; Ga -2.68 0.27 2.23; Ga 3.35 0.13 -1.11"}}}, "+1": {"mean_from_its_crystal_eV": {"r²SCAN": 0.38, "r²SCAN+rVV10": 0.23, "PBEsol": 0.38}, "mean_from_the_free_atom_eV": {"r²SCAN": -3.04, "r²SCAN+rVV10": -3.59, "PBEsol": -3.35, "HSE06": -2.54, "DD-PBE0": -2.64}, "r²SCAN_lowest_sites": {"cell 1": {"from_its_crystal_eV": 0.36, "charge_correction_in_that_eV": 0.07, "film's_bonds_changed": {"broken": {"Ga–O": 2}, "made": {"Ga–O": 2}}, "neighbours_Å": "O 1.98, O 2.01, Ga 2.58", "guest's_Bader_charge_e": 0.45, "cell's_moment_μB": 0, "highest_filled_level": {"over_the_film's_valence_edge_eV": 0.1, "share_on_the_guest": 0.43}, "atoms_within_3.6_Å_of_the_guest_xyz": "O 1.27 0.22 1.51; O -1.13 -0.18 -1.65; Ga 0.66 -0.79 -2.37; O -0.53 2.60 -1.10; Ga 0.83 -1.41 2.48; Ga 0.41 1.49 2.56; O -0.97 -2.04 2.06; O -1.45 1.05 2.57; O 2.53 -1.14 -1.71; O 0.48 1.14 -3.05; Ga -1.37 1.64 -2.55; O 1.88 -2.54 1.36; O 0.64 -2.72 -2.09; Ga 1.18 2.69 -2.05"}, "cell 2": {"from_its_crystal_eV": 0.41, "charge_correction_in_that_eV": 0.06, "film's_bonds_changed": {"broken": {"Ga–O": 7}, "made": {"Ga–O": 7}}, "neighbours_Å": "O 2.02, O 2.03, Ga 2.71, Ga 3.03, Ga 3.06", "guest's_Bader_charge_e": 0.39, "cell's_moment_μB": 0, "highest_filled_level": {"over_the_film's_valence_edge_eV": 0.01, "share_on_the_guest": 0.38}, "atoms_within_3.6_Å_of_the_guest_xyz": "O 0.31 -1.28 -1.54; O -0.37 1.18 1.61; Ga -2.19 -1.52 0.51; O -2.45 -0.76 -1.17; Ga 1.41 0.98 2.31; O -1.03 -1.72 2.08; O 2.81 -0.55 -0.59; O 2.01 2.05 0.68; Ga -2.36 1.20 -1.48; Ga 2.63 1.29 -0.90; Ga -1.42 0.10 2.76; Ga -1.21 -1.20 -2.60; O -0.95 2.57 -1.48; O 1.70 1.37 -2.46; Ga 2.07 -1.92 -1.71; O -1.39 0.67 -3.08; O 2.67 -0.41 2.26; O -3.00 -0.19 1.86"}}}, "+2": {"mean_from_its_crystal_eV": {"r²SCAN": 1.01, "r²SCAN+rVV10": 0.84, "PBEsol": 0.87}, "mean_from_the_free_atom_eV": {"r²SCAN": -2.41, "r²SCAN+rVV10": -2.98, "PBEsol": -2.86, "HSE06": -2.11, "DD-PBE0": -2.3}, "r²SCAN_lowest_sites": {"cell 1": {"from_its_crystal_eV": 1.21, "charge_correction_in_that_eV": 0.43, "film's_bonds_changed": {"broken": {"Ga–O": 2}, "made": {"Ga–O": 2}}, "neighbours_Å": "O 2.04, O 2.04, O 2.27, O 2.42", "guest's_Bader_charge_e": 0.83, "cell's_moment_μB": 1.0, "guest's_Hirshfeld_moment_μB": 0.46, "highest_filled_level": {"over_the_film's_valence_edge_eV": 0.28, "share_on_the_guest": 0.41}, "lowest_empty_level": {"over_the_film's_valence_edge_eV": 1.38, "share_on_the_guest": 0.44}, "atoms_within_3.6_Å_of_the_guest_xyz": "O -0.10 0.71 -1.91; O -0.04 -1.13 1.71; O 1.81 1.03 0.91; O -0.95 -2.13 -0.66; Ga 1.87 -0.46 2.16; O -0.57 1.95 2.24; Ga -1.74 0.03 -2.63; Ga -0.10 -3.02 0.92; Ga 1.57 0.16 -2.74; O 1.56 -1.77 -2.41; Ga 1.27 2.37 2.09; Ga -1.99 -1.49 2.36; O 2.85 -1.62 1.07; O -3.14 -1.25 0.85; Ga 0.06 -2.74 -2.17; Ga -2.80 -1.98 -0.76"}, "cell 2": {"from_its_crystal_eV": 0.82, "charge_correction_in_that_eV": 0.35, "film's_bonds_changed": {"broken": {"Ga–O": 20}, "made": {"Ga–O": 22}}, "neighbours_Å": "O 2.01, O 2.04, O 2.16, Ga 3.17", "guest's_Bader_charge_e": 0.84, "cell's_moment_μB": 1.0, "guest's_Hirshfeld_moment_μB": 0.48, "highest_filled_level": {"over_the_film's_valence_edge_eV": 0.06, "share_on_the_guest": 0.39}, "lowest_empty_level": {"over_the_film's_valence_edge_eV": 1.16, "share_on_the_guest": 0.46}, "atoms_within_3.6_Å_of_the_guest_xyz": "O 1.43 -1.41 0.10; O -1.62 1.20 -0.36; O 1.26 0.34 1.72; O 1.90 0.34 -2.05; O -2.24 -0.49 1.75; Ga -3.01 0.00 0.08; O -2.43 -1.76 -0.30; Ga -1.71 -2.28 1.38; Ga -1.15 2.79 -1.13; Ga 2.06 2.09 -1.33; O 1.60 2.78 0.39; Ga 3.03 -0.82 -0.89; Ga 2.41 -1.24 1.97; O 0.34 2.53 -2.17; Ga 1.08 -3.18 -0.55; Ga 0.54 1.10 3.24; O -0.07 -2.82 -2.04; O 3.43 1.05 -0.20; O -0.49 -2.22 2.79"}}}, "+3": {"mean_from_its_crystal_eV": {"r²SCAN": 1.47, "r²SCAN+rVV10": 1.28, "PBEsol": 1.15}, "mean_from_the_free_atom_eV": {"r²SCAN": -1.95, "r²SCAN+rVV10": -2.54, "PBEsol": -2.59, "HSE06": -1.95, "DD-PBE0": -2.14}, "r²SCAN_lowest_sites": {"cell 1": {"from_its_crystal_eV": 0.97, "charge_correction_in_that_eV": 1.08, "film's_bonds_changed": {"broken": {"Ga–O": 6}, "made": {"Ga–O": 3}}, "neighbours_Å": "O 1.96, O 1.97, O 1.98, O 2.04", "guest's_Bader_charge_e": 1.22, "cell's_moment_μB": 0, "atoms_within_3.6_Å_of_the_guest_xyz": "O -0.92 1.27 1.17; O 0.66 -1.40 -1.21; O 0.25 -1.36 1.41; O -0.50 1.38 -1.41; O -2.66 -0.83 -0.82; Ga -2.24 0.68 -1.77; Ga -0.99 2.77 -0.18; Ga 0.69 -2.89 0.21; Ga -1.04 -1.26 2.75; Ga 1.77 -0.95 -2.58; Ga -2.92 0.99 1.40; O -1.13 -3.29 -0.26; O -2.90 1.93 -0.43; O -2.75 -0.74 2.10"}, "cell 2": {"from_its_crystal_eV": 1.97, "charge_correction_in_that_eV": 1.01, "film's_bonds_changed": {"broken": {"Ga–O": 13}, "made": {"Ga–O": 12}}, "neighbours_Å": "O 1.92, O 1.96, O 1.98, O 1.98", "guest's_Bader_charge_e": 1.15, "cell's_moment_μB": 0, "atoms_within_3.6_Å_of_the_guest_xyz": "O -0.09 -0.65 1.81; O 0.18 1.07 -1.63; O 1.93 -0.03 0.41; O -1.93 0.11 -0.43; Ga -0.41 2.61 -0.75; Ga 1.81 -0.85 2.22; Ga 2.81 -0.59 -1.12; Ga -2.72 1.09 1.03; Ga -2.30 -1.01 -1.83; O 1.04 3.01 0.52; Ga 0.44 0.15 -3.28; O -1.93 2.72 0.22; Ga -1.48 -1.68 2.56; O -0.99 -1.09 -3.15; O 2.06 -0.57 -2.76; O -2.90 -0.79 1.78"}}}}, "charges_with_no_value": {"0": "In r²SCAN an electron lies in the film, away from the guest, in most or all of the cells."}, "doubts": ["Some of these results are doubtful; see the notes after them."], "notes_on_the_results": {"doubts": ["At charge +3 in cell 2, the film ends 0.73 eV lower in r²SCAN once the guest is taken out again, and that gain isn't counted."]}, "run_times": ["the guest's starting places, by geometry alone, 2 runs: 6 to 8 s each on 4 vCPUs (AMD EPYC 9755).", "relaxations with a learned potential, and not DFT, 20 runs (106 atoms): 5 to 15 s each on one shared H100.", "relaxations at each charge, in r²SCAN at the searches' cutoff, in our DFT code, 2 runs (106 atoms): 79 to 104 s each on one H100.", "relaxations at each charge, in r²SCAN at the searches' cutoff, in our DFT code, 9 runs (106 atoms): 181 to 880 s each on 4 vCPUs (AMD EPYC 9755).", "relaxations of the film with the guest taken out, in r²SCAN at the searches' cutoff, in our DFT code, 5 runs (105 atoms): 178 to 953 s each on 4 vCPUs (AMD EPYC 9755).", "single points in r²SCAN, with the search for lower states, in our DFT code, 5 runs (105 atoms): 90 to 156 s each on 8 vCPUs (AMD EPYC 9755).", "single points in r²SCAN, then r²SCAN+rVV10, then PBEsol, with the search for lower states, in our DFT code, 10 runs (105 to 106 atoms): 54 to 476 s each on 8 vCPUs (AMD EPYC, AMD EPYC 9755).", "single points in HSE06, then DD-PBE0, with the search for lower states, in our DFT code, 2 runs (105 atoms): 13 s each on one H200.", "single points in HSE06, then DD-PBE0, with the search for lower states, in our DFT code, 8 runs (106 atoms): 16 to 32 s each on one H100.", "the free atom in r²SCAN, in our DFT code (1 atoms): 26 s on 8 vCPUs (AMD EPYC).", "the free atom in r²SCAN+rVV10, in our DFT code (1 atoms): 33 s on 8 vCPUs (AMD EPYC).", "the free atom in PBEsol, in our DFT code (1 atoms): 16 s on 8 vCPUs (AMD EPYC).", "the free atom in HSE06, in our DFT code (1 atoms): 22 s on 8 vCPUs (AMD EPYC).", "the free atom in DD-PBE0, in our DFT code (1 atoms): 32 s on 8 vCPUs (AMD EPYC 9755).", "the guest's own crystal, relaxed in r²SCAN, in our DFT code (1 atoms): 10 s on 8 vCPUs (AMD EPYC).", "the guest's own crystal, relaxed in r²SCAN+rVV10, in our DFT code (1 atoms): 11 s on 8 vCPUs (AMD EPYC).", "the guest's own crystal, relaxed in PBEsol, in our DFT code (1 atoms): 8 s on 8 vCPUs (AMD EPYC)."]}